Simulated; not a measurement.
{"formula": "CrAu8Ga2", "space_group": "C2/m", "property": "orbital make-up of the electronic states", "method": {"name": "r²SCAN, with Löwdin's projections of the states", "program": "our DFT code", "known_error": "In our tests on 61 crystals, our DFT code and VASP agreed within 0.05 eV on a centre and 1 point on a share nine times in ten, but another choice of orbitals often changes a share by 10 to 60% of itself, and typically moves a centre by 0.1 eV, or by 0.3 for an early metal's d and 0.7 for a metal's p."}, "notes": ["Our DFT code projects the states on free atoms' orbitals, made orthogonal by Löwdin's method, and our own script averages over energy, so counts and shares are approximate.", "A shell's centre is the mean energy of the middle 80% of its filled states, over all its element's atoms, and its marks are the means around their 10% and 90% points. Its count includes its share of the bonds, so a formally empty shell has one too.", "Energies are from the Fermi level, and states are counted down to −12 eV, or −17 for Cr 3d, Ga 4s and Ga 4p. A shell may have gaps between its marks, so its centre is a mean and needn't be a level. Weight in a distant band can pull a mark far out, and the centre too.", "Densities of states are of both spins, and are converged to about 5%, except beside narrow peaks and in dips. Those at the Fermi level are averaged over about 0.1 eV, so beside a steep edge they take in its tail.", "The rest of the states lies in shells that aren't named, such as most elements' outer s, or in no orbital, as between the atoms. Most metals' empty p shells aren't projected on, so their neighbours' counts and shares take in part of that weight.", "These states are calculated without spin–orbit coupling, which would split Au 5d.", "The remaining notes are on the crystal's structure and ground state.", "r²SCAN puts the magnetic metals Cr, Fe and Co too low in energy beside many of their compounds, so one that has been made can seem unstable, most of all where that element is among its competing phases.", "r²SCAN can give a metal moments that are too large, or that the real one lacks, and can choose the wrong order."], "caution": "The crystal's structure or ground state is in some doubt; see the notes after the results.", "structure": {"cell": {"a": 14.99, "b": 3.917, "c": 6.92, "beta": 110.04}, "sites": [["Cr", "2a", 0, 0, 0], ["Au", "4i", 0.1215, 0, 0.4439], ["Au", "4i", 0.1668, 0, 0.8817], ["Au", "4i", 0.3564, 0, 0.8377], ["Au", "4i", 0.4768, 0, 0.2828], ["Ga", "4i", 0.2798, 0, 0.3192]], "relaxed_in": "r²SCAN", "starting_structure": "a calculated one from the Alexandria database"}, "values": {"filled_shells": {"Cr 3d": {"electrons_per_atom": 5.0, "centre_eV": -1.5, "lower_mark_eV": -4.8, "upper_mark_eV": -0.5}, "Au 5d": {"electrons_per_atom": 9.7, "centre_eV": -4.78, "lower_mark_eV": -6.5, "upper_mark_eV": -2.9}, "Ga 4s": {"electrons_per_atom": 1.4, "centre_eV": -6.67, "lower_mark_eV": -9.8, "upper_mark_eV": -1.1}, "Ga 4p": {"electrons_per_atom": 2.4, "centre_eV": -4.39, "lower_mark_eV": -7.9, "upper_mark_eV": -0.7}}, "states_at_the_fermi_level_per_eV_per_atom": 0.28, "mean_states_per_eV_per_atom_in_ranges_from_the_fermi_level": {"−1.5 to 0 eV": 0.48, "−0.3 to 0 eV": 0.3, "0 to 0.3 eV": 0.27, "0 to 1.5 eV": 0.31}, "shares_at_the_fermi_level_percent": {"Ga 4p": 20, "Au 5d": 20, "Cr 3d": 18, "Ga 4s": 8, "the rest": 35}, "states_at_the_fermi_level_per_eV_per_atom_of_its_element": {"Cr 3d": 0.55, "Au 5d": 0.076, "Ga 4s": 0.13, "Ga 4p": 0.3}}, "ground_state": {"method": "r²SCAN", "program": "our DFT code", "energy_above_hull_meV_per_atom": 48, "magnetic_order": "ferromagnetic", "kind_of_order_is_decided_in_this_method": false}, "notes_on_the_results": {"notes": ["Within 1.5 eV of the Fermi level the density of states, per eV and atom and averaged over about 0.1 eV, is highest (0.69) at −0.80 eV. Within 1.5 eV of the Fermi level it is lowest (0.26) at +0.20 eV.", "The remaining notes are on the crystal's structure and ground state.", "The crystal's relaxation moved far from the starting structure.", "Started from a learned potential's guess instead, DFT relaxes the crystal into another form, with space group Immm and 17.42 Å³ per atom, which is 4 meV per atom lower."]}, "run_times": {"this_property": ["Our DFT code, r²SCAN single point with density of states (11 atoms, 600 k-points, 2,890-point k-mesh for the density of states, spin-polarised): 3.1 min on 16 vCPUs (AMD EPYC)."]}}